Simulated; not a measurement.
{"formula": "Ba3Pd3Zn2", "space_group": "Cmcm", "property": "optical response and colour of a metal", "method": {"name": "r²SCAN", "program": "dft", "known_error": "In our tests on 21 metals, its reflectance near 633 nm missed the measured one by 4 percentage points in the median, but by 19 to 28 in copper, TiN and AuAl₂, and in an earlier test by 38 in VN."}, "notes": ["The spectrum is that of independent particles, without local fields or spin–orbit coupling. The free electrons' damping isn't calculated, but taken as 0.1 eV. The transitions between bands are smeared by 0.1 eV, and their lifetimes, which would smooth peaks and dips, are left out.", "A reflectance is a flat surface's at normal incidence, and the colour is that of its mirror reflection in daylight. They and ε are means over polarisations. The film is free-standing and has that mean ε, and the sunlight is AM1.5G. The sphere is far smaller than the wavelength, and a value for a range is a mean over photon energy. The dip is the lowest clear local minimum from 390 to 750 nm, and its place is only rough.", "The lowest plasmon is taken as the first energy at which ε₁ rises through zero with an ε₂ under 2, or under 5 if that zero is sharp. The strongest peak of energy loss can lie far higher."], "values": {"unscreened_plasma_energy_of_free_electrons_eV": 2.42, "least_unscreened_plasma_energy_over_polarisations_eV": 1.98, "polarisation_of_plasmon_and_onset": "along c", "lowest_plasmon_eV": 6.49, "interband_onset_eV": null, "reflectance_percent": {"450 nm": 41, "550 nm": 50, "633 nm": 52, "650 nm": 53}, "permittivity_at_633_nm": {"ε1": -3.0, "ε2": 13}, "dip_in_reflectance": {"wavelength_nm": 460, "reflectance_percent": 41}, "interband_ε2": {"0.5 eV": 69, "0.75 eV": 37, "1 eV": 28, "1.25 eV": 24, "1.5 eV": 18, "2 eV": 13, "3 eV": 11, "5 eV": 3.4}, "plasmonic_quality_−ε1/ε2_at_633_nm": 0.23, "colour_CIELAB": {"L*": 76, "a*": -1, "b*": 8, "C*": 8}, "sunlight_absorbed_by_an_opaque_piece_percent": 46, "daylight_through_a_10_nm_film_percent": 35, "width_of_hyperbolic_range_eV": 0.0, "absorption_of_a_small_sphere_in_water_um2_per_um3": {"400 to 700 nm": 22, "700 to 1350 nm": 6.7}, "mean_interband_ε2_from_800_to_2500_nm": 32}, "structure": {"cell": {"a": 4.614, "b": 11.76, "c": 15.603}, "sites": [["Ba", "4c", 0, 0.1299, 0.25], ["Ba", "8f", 0, 0.4139, 0.1054], ["Pd", "4c", 0, 0.8073, 0.25], ["Pd", "8f", 0, 0.1314, 0.039], ["Zn", "8f", 0, 0.2875, 0.5896]], "relaxed_in": "r²SCAN", "starting_structure": "a calculated one from the Alexandria database"}, "ground_state": {"method": "r²SCAN", "program": "dft", "energy_above_hull_meV_per_atom": 34, "magnetic_order": "none"}, "notes_on_the_results": {"notes": ["The free electrons' plasma energy is 2.42 eV (2.4 along a, 2.0 along b and 2.8 along c). The plasmon is given for light polarised along c, where the crystal conducts best. That polarisation's ε₁ first rises through zero at 0.98 eV, but with an ε₂ of 27 that is too damped to count as a plasmon. The lowest zero that is sharp, or has little loss, is the plasmon at 6.49 eV. By axis, the lowest plasmons are: 6.33 eV (a zero at 0.29 eV is too damped) along a, none under 8 eV (a zero at 0.77 eV is too damped) along b and 6.49 eV (a zero at 0.98 eV is too damped) along c.", "For light polarised along c, the ε₂ of the transitions between bands is already over 1 at 0.3 eV, the lowest energy that is looked at, so no onset is given. A clear window, in which it stays under 1 just above the plasmon, is looked for only where the plasmon lies under 5 eV.", "At 633 nm, by axis, ε is −1.3 + 12i along a, −1.0 + 14i along b and −6.8 + 15i along c. Depending on the polarisation, it reflects 47% along a, 49% along b and 60% along c, a contrast of 12 points by the unrounded values.", "The absorption of a small sphere of it in water has no strong, clear peak between 0.5 and 5 eV, but rises to 127 μm² per μm³ by 5 eV. The sphere's plasmon needs ε₁ near −3.5 and a small ε₂.", "From 0.78 eV to 1.64 eV, ε₁ is negative for one polarisation and positive for another, and that is the widest of several such stretches. But to count as hyperbolic it has to be larger in size than ε₂ in both, and no such range is 0.05 eV wide. Within that stretch it comes nearest at 0.96 eV, where ε is −15 + 35i along a, 8.6 + 24i along b and −0.79 + 26i along c."]}, "run_times": {"this_property": ["r²SCAN single point with independent-particle optics (16 atoms, 180 k-points, 285 bands, k·p interpolation between the k-points): 3.0 min on 16 vCPUs (Intel Xeon)."]}}